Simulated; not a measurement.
{"step": "Ti(CH3CH(CH3)O)4(NH2)* + H* → Ti(CH3CH(CH3)O)3(NH2)* + CH3CH(CH3)OH*", "face": "TiN(100)", "about": "Part of a network of reactions for the thermal atomic layer deposition of TiN on itself. The slab was cut from the crystal at rev-vdW-DF2's lattice (a = 4.230 Å), and is 6.4 Å thick, with its lowest 50% of atoms held and N and Ti outermost. In rev-vdW-DF2 it had the lowest surface energy of 6 endings with the film's own formula, of 6 low-index faces that aren't polar, each in its smallest cell. In rev-vdW-DF2's tests of this slab with Cl, CO and an adatom, a finer k-mesh than the energies' moved an energy of adsorption by up to 0.03 eV (1.4%), a wider cell (where the site was the same) by 0.010 eV (0.5%), and more held layers by 0.12 eV (6.2%), where the percentages are of those energies' mean size. Its low work function can bring the program's warning of density in the vacuum, but 7.5 Å more vacuum moved the energies of NH₃, NH₂ and Br by under 0.001 eV (0.1% of their binding). Vibrations are taken on a rigid slab, so by the reduced mass the stretch of a bond to one of its N, other than H's, can be a quarter or more too low.", "method": "Plane-wave PAW DFT in our DFT code. rev-vdW-DF2 made the structures and vibrations, from starts that learned potentials proposed, and r²SCAN+rVV10, optB88-vdW and RPBE are single points on those structures. optB88-vdW is close kin to rev-vdW-DF2, so their agreement shows little, and RPBE has no dispersion, so it binds large fragments too weakly. A star marks what is adsorbed. Each fragment is alone in its cell on a clean face, where a film that grows is crowded and rough. Energies are electronic, with no zero-point energy unless they say so. The slab is Ti60N60, with its lowest 60 atoms held, in a cell of 1.34 nm² by 27.5 Å, with a dipole correction. Its k-mesh is 2×2 shifted for structures and 2×2 shifted for energies, which are extrapolated from a Gaussian smearing of 0.2 eV. Each energy had a search for lower electronic states. rev-vdW-DF2's also tested for a magnet, and the other methods have spin only where it found one. Wavenumbers are with the slab held still, so by the reduced mass the stretch of a bond to one of its atoms is too low, by up to about half where that atom is much the lighter. Reactants and products are each at their lowest found, and apart, from runs that aren't among those timed here. Atoms count as bonded within 1.22 times the sum of their covalent radii plus 0.1 Å, and hollows of different stacking aren't told apart.", "search": "The learned potential PET-MAD began 18 scans and 40 guesses with the bonds half made, and refined the lowest, which it also tried at 24 other places. Another learned potential climbed from 32 copies of the lowest tops. DFT tried 3 of the lowest paths, and a lower one may exist. Moves between sites and conformers are taken to be faster than the step. One calculator jumped between all these structures, which is the likely cause of any warning on its trajectory's energy.", "known_errors": ["Against 15 barriers of small molecules on Ru, Rh, Ir and NiAl, derived from measurements (three are those of functionals that match molecular beams, one of them RPBE), the mean absolute error was 0.41 eV (46% of the mean size) in rev-vdW-DF2, 0.50 (55%) in r²SCAN+rVV10, 0.35 (39%) in optB88-vdW and 0.16 (18%) in RPBE. On average rev-vdW-DF2 put the 7 from the gas 0.56 eV (77%) too low, the 5 splittings on the surface 0.29 eV (31%) too low and the 3 recombinations 0.28 eV (22%) too high. In rev-vdW-DF2, 29 differences between them of over 0.2 eV (0.87 on average) were 58% off, and 86% had the right sign. So rev-vdW-DF2 missed our pass mark (0.2 eV and 25%, with differences under 50% off and 85% right in sign). RPBE met it. Trends between faces are barely tested. No measured case had a halogen, a precursor or a large ligand, or was on Mo or a silicide.", "In all 26 whole reactions that were checked against tabulated enthalpies (of metal halides, carbonyls and RuO₄), all four methods put the way from the gaseous precursor to the film too far uphill, by a mean 1.6 to 1.9 eV a molecule (47% to 57% of the mean size). Their spread doesn't show this error, and how it's shared among the steps is unknown.", "A random 162 steps were searched again on PET-MAD alone, about three times as hard and from another seed. In rev-vdW-DF2 its top was over 0.1 eV lower (about 14% of a typical barrier) in 24, and that much higher in 11. Only 10 of the lower ones were converged saddles that lead to the products, and those were at most 0.5 eV lower.", "As a test of the program alone, VASP made r²SCAN+rVV10 single points on the same structures for 1099 steps of smaller fragments without spin. Its barriers differed from our DFT code's by a mean 0.004 eV (0.6% of their mean size), and by at most 0.03."], "outcome": "The top is a saddle that was converged on DFT's forces, with a negative curvature along its mode. DFT relaxations from its two sides gave the structures before and after it. Those could stop at 0.05 eV/Å, so either may be a shelf and no true minimum. It's the highest point of a path of several stages, not all of which DFT followed.", "top_above_the_reactants_eV": {"rev-vdW-DF2": 1.41, "r²SCAN+rVV10": 1.76, "optB88-vdW": 1.54, "RPBE": 1.03, "range": "0.73 eV, 51% of their mean size (0.35 eV without RPBE)"}, "reaction_energy_eV": {"rev-vdW-DF2": 0.32, "r²SCAN+rVV10": 0.58, "optB88-vdW": 0.47, "RPBE": 0.07, "range": "0.51 eV, 142% of their mean size (0.26 eV without RPBE)", "signs": "agree"}, "rates": {"about": "By transition-state theory, at kT/h over the highest in free energy of the top and the two sides, with no tunnelling, diffusion or count of equivalent paths. Where two fragments meet, a constant is per site, and is to be multiplied by both coverages. The adsorbate's atoms vibrate harmonically on a rigid slab, with imaginary modes and those under 50 cm⁻¹ raised to that, which understates the entropy of what is loosely bound.", "°C": [200, 300, 400], "forward": {"rev-vdW-DF2_zero_point_change_to_the_top_eV": 0.12, "rev-vdW-DF2_prefactor_over_the_top_at_300_°C_per_s": "6.8e+13", "log10_rate_constant_per_s": {"rev-vdW-DF2": [-2.5, 0.4, 2.4], "r²SCAN+rVV10": [-6.3, -2.8, -0.3], "optB88-vdW": [-4.0, -0.8, 1.4], "RPBE": [1.5, 3.7, 5.2], "range": [7.8, 6.5, 5.5], "range_without_RPBE": [3.8, 3.2, 2.7]}}, "backward": {"rev-vdW-DF2_zero_point_change_to_the_top_eV": -0.02, "rev-vdW-DF2_prefactor_over_the_top_at_300_°C_per_s": "4.5e+12", "log10_rate_constant_per_s": {"rev-vdW-DF2": [1.2, 3.2, 4.6], "r²SCAN+rVV10": [0.2, 2.4, 3.9], "optB88-vdW": [1.4, 3.4, 4.8], "RPBE": [2.6, 4.4, 5.6], "range": [2.4, 2.0, 1.7], "range_without_RPBE": [1.2, 1.0, 0.9]}}}, "in_rev-vdW-DF2": {"apart": {"Ti(CH3CH(CH3)O)4(NH2)*": "Ti to 1 N and 4 Ti; O to 1 Ti (×3); N to 1 Ti", "H*": "H to 1 Ti", "Ti(CH3CH(CH3)O)3(NH2)*": "Ti to 1 N and 4 Ti; O to 1 Ti (×3); N to 1 Ti", "CH3CH(CH3)OH*": "O to 1 Ti"}, "along_the_path": {"before": {"eV_against_the_top_on_the_structures_mesh": -0.39, "parting_Ti1–O23_Å": 2.48, "forming_O23–H49_Å": 1.0, "bonded": "Ti to 1 N and 4 Ti; O to 1 Ti (×3); N to 1 Ti"}, "top": {"eV_against_the_top_on_the_structures_mesh": 0.0, "parting_Ti1–O23_Å": 2.94, "forming_O23–H49_Å": 0.99, "bonded": "Ti to 1 N and 4 Ti; O to 1 Ti (×2); N to 1 Ti"}, "after": {"eV_against_the_top_on_the_structures_mesh": -0.07, "parting_Ti1–O23_Å": 3.69, "forming_O23–H49_Å": 0.99, "bonded": "Ti to 1 N and 4 Ti; O to 1 Ti (×2); N to 1 Ti"}}, "at_the_top": {"bonds_to_the_slab_Å": {"Ti1–N(s)": [2.1], "Ti1–Ti(s)": [2.92, 3.07, 3.14, 3.38], "O34–Ti(s)": [2.11], "O45–Ti(s)": [2.1], "N46–Ti(s)": [2.17]}, "own_bonds_Å": {"C2–C6": 1.53, "C6–C8": 1.53, "Ti1–O12": 1.89, "C6–O12": 1.4, "C13–C17": 1.52, "C17–C19": 1.52, "C17–O23": 1.46, "C24–C28": 1.53, "C28–C30": 1.53, "Ti1–O34": 1.98, "C28–O34": 1.43, "C35–C39": 1.52, "C39–C41": 1.52, "Ti1–O45": 1.9, "C39–O45": 1.44, "Ti1–N46": 2.11}, "bader_charge_e": -0.51, "bader_charges_e": {"Ti1": 2.04, "C2": 0.02, "C6": 0.59, "C8": 0.03, "O12": -1.12, "C13": 0.01, "C17": 0.47, "C19": -0.01, "O23": -1.09, "C24": 0.01, "C28": 0.52, "C30": 0.02, "O34": -1.16, "C35": 0.02, "C39": 0.49, "C41": 0.02, "O45": -1.14, "N46": -1.23}, "work_function_eV": {"clean": 3.18, "with_it": 2.58}, "d_band_centre_of_the_bonded_atoms_when_clean_eV": 0.79, "largest_move_of_a_slab_atom_Å": 0.18, "wavenumbers_cm-1": "158i 35 50 55 60 63 74 80 90 93 102 109 115 121 130 132 139 144 148 157 171 184 204 215 218 233 244 253 263 268 285 288 292 310 316 351 375 382 393 403 412 421 426 427 432 454 469 493 502 523 548 555 619 669 786 816 823 827 886 887 896 898 899 906 907 910 911 926 931 982 1056 1091 1095 1104 1106 1107 1126 1132 1142 1144 1147 1150 1270 1293 1316 1317 1318 1320 1325 1327 1330 1332 1335 1337 1342 1352 1354 1357 1373 1412 1414 1418 1424 1426 1429 1431 1434 1436 1437 1442 1443 1451 1456 1463 1474 1486 2796 2883 2884 2899 2919 2919 2920 2934 2936 2940 2942 2967 2969 2983 2986 2987 2997 2998 3001 3007 3013 3016 3019 3020 3021 3027 3030 3038 3354 3366 3436", "structure_Å": "Ti1 0.00 0.00 2.22; C2 -0.40 -1.57 6.01; H3 -0.41 -2.44 5.33; H4 0.63 -1.46 6.39; H5 -1.06 -1.78 6.86; C6 -0.83 -0.30 5.27; H7 -1.91 -0.39 5.00; C8 -0.69 0.92 6.19; H9 0.36 1.07 6.47; H10 -1.28 0.76 7.11; H11 -1.07 1.83 5.70; O12 -0.08 -0.16 4.10; C13 -2.31 -4.25 3.94; H14 -3.04 -4.49 4.73; H15 -1.30 -4.37 4.36; H16 -2.43 -5.00 3.13; C17 -2.53 -2.85 3.40; H18 -2.38 -2.11 4.20; C19 -3.94 -2.67 2.84; H20 -4.20 -3.50 2.16; H21 -4.04 -1.71 2.32; H22 -4.68 -2.69 3.66; O23 -1.48 -2.53 2.43; C24 3.65 -1.48 3.23; H25 4.14 -1.86 4.14; H26 3.70 -0.38 3.25; H27 4.21 -1.85 2.36; C28 2.20 -1.95 3.17; H29 1.69 -1.63 4.10; C30 2.09 -3.47 3.06; H31 2.44 -3.94 3.99; H32 2.74 -3.85 2.25; H33 1.06 -3.78 2.88; O34 1.49 -1.30 2.11; C35 2.27 2.16 4.03; H36 3.16 1.70 3.59; H37 1.74 1.40 4.62; H38 2.59 2.98 4.70; C39 1.37 2.72 2.94; H40 1.98 3.37 2.29; C41 0.19 3.52 3.44; H42 -0.47 2.90 4.07; H43 -0.41 3.91 2.60; H44 0.53 4.38 4.04; O45 0.91 1.66 2.07; N46 -1.98 0.72 2.17; H47 -2.71 0.11 2.53; H48 -2.06 1.60 2.70; H49 -1.36 -3.35 1.89; Ti(s) -2.06 0.90 0.02; Ti(s) -1.34 -2.07 -0.10; Ti(s) 1.66 -1.34 0.01; Ti(s) 0.90 1.63 -0.03; N(s) -0.19 -0.23 0.14"}}, "notes": ["Whatever has over nine atoms other than H is in a wider cell than the rest. Each energy is taken against its own cell's clean slab."], "run_times": ["a search for a fragment's poses with the learned potential PET-MAD (168 atoms): 2,480 s on 16 vCPUs (Intel Xeon).", "a search for a step's saddles with the learned potential PET-MAD (169 atoms): 4,114 s on 16 vCPUs (AMD EPYC).", "rev-vdW-DF2 search for a saddle and its ends in our DFT code, with the learned potential PET-MAD choosing the steps, 2 runs (169 atoms): 631 to 2,720 s each on 16 vCPUs (AMD EPYC, Intel Xeon).", "rev-vdW-DF2 relaxation of a slab in our DFT code (120 atoms): 53 s on 16 vCPUs (AMD EPYC).", "rev-vdW-DF2 single point on a slab in our DFT code, with a search for lower electronic states, 3 runs (120 to 169 atoms): 42 to 819 s each on 16 vCPUs (AMD EPYC, Intel Xeon).", "r²SCAN+rVV10 single point on a slab in our DFT code, with a search for lower electronic states, 2 runs (120 to 169 atoms): 413 to 465 s each on 16 vCPUs (Intel Xeon).", "optB88-vdW single point on a slab in our DFT code, with a search for lower electronic states, 2 runs (120 to 169 atoms): 58 to 67 s each on 16 vCPUs (AMD EPYC).", "RPBE single point on a slab in our DFT code, with a search for lower electronic states, 2 runs (120 to 169 atoms): 42 to 82 s each on 16 vCPUs (AMD EPYC, Intel Xeon).", "searches for saddles and their ends with a learned potential, and not DFT (169 atoms): 26 s on one shared H100.", "rev-vdW-DF2 force constants of an adsorbate by finite differences in our DFT code, 9 runs (169 atoms): 981 to 2,135 s each on 16 vCPUs (AMD EPYC, Intel Xeon)."]}